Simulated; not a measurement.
{"property": "formation energy and charge levels of a defect in a 2D semiconductor or insulator", "host": "monolayer WSSe (Janus 2H)", "formula": "WSSe", "defect": "an adatom of In on the S face", "symbol": "In_ad", "series": ["Adatoms on the S face, in monolayer WSSe, with what is put in changing", "Monolayers with In as an adatom, with the host changing"], "method": "Plane-wave PAW DFT in our DFT code, on a free-standing monolayer that repeats only in its plane, with no symmetry and no vibrations. r²SCAN+rVV10 made 76 rough relaxations in a cell of 48 sites at one k-point, from different sites, remade bonds, random moves and net spins, and from the lowest neutral shapes among 120 relaxations in a learned potential. The search had no starts from the learned potential PET-MAD. In 3,051 other cases its starts gave a neutral form over 0.1 eV (4% of a typical gap) below the other first starts' in 1.0%, and such a form of another defect in 2.4%. That test covered only neutral states. r²SCAN+rVV10 relaxed the lowest few at each charge in the main cell of 108 sites at Γ, and HSE06, which has no dispersion here, relaxed the lowest few of those, and each charge's shape at the next. r²SCAN+rVV10 also tried HSE06's lowest. rev-vdW-DF2 relaxed only r²SCAN+rVV10's lowest, or failing that HSE06's. Each of these three functionals has its own lattice, which is held. Forces were brought under 0.025 eV/Å. The charges from −2 to +2 were tried. The screened hybrid is a single point on HSE06's structure. It is r²SCAN with a share of exact exchange that follows the sheet's calculated screening, from 7% at short range to 100% at long range. Spin–orbit coupling is only in the values that name it, which are single points with any moment along the normal. Each listed charge's lowest state in the main cell was tested by our DFT code's search for lower electronic states. A charged cell is corrected to a lone defect by our own form of the dielectric-slab correction (after Komsa and others, Phys. Rev. X 4, 031044), with r²SCAN+rVV10's static polarisabilities and the far atoms' potentials.", "lab_check_and_known_error": "This kind missed its lab check for levels, sites and ionisation energies, and passed it for the type of doping. The levels were measured by tunnelling in Mo and W dichalcogenides on substrates, while these sheets are free, and are themselves uncertain by 0.1 to 0.35 eV. With spin–orbit shifts added, HSE06's one-electron levels missed 21 measured depths by 0.30 eV on average (14% of the gap, against a mark of 10%), mostly by being shallower, and ordered 87% of clearly different pairs rightly. Its charge transition levels missed 12 by 0.29 eV (15%), the screened hybrid's by 0.27 (14%), and both ordered only 55% rightly. HSE06 had the measured type of doping in 24 of 26 cases, and the site, shape or spin in 10 of 14, some of them measured on thicker crystals, and two hosts' ionisation energies missed by 3% on average. Before doubtful measurements were set aside those were 25 of 29, 10 of 15 and, for three hosts, 6%. No formation energy was checked against a measurement. In r²SCAN+rVV10, and mostly in Mo and W dichalcogenides, a cell about twice as large moved formation energies and levels by 0.02 eV on average (under 1% of the mean energy or gap), though a shallow carrier's can move by 0.2. In that functional VASP repeated 49 formation energies to 0.02 eV on average (0.7% of their mean size), and 99 levels to under 0.01 eV (0.3% of the gap). In 59 cases from across this kind, a search with three times the starts found an HSE06 state that was over 0.1 eV lower (4% of a typical gap) at 10 of 195 charges, by up to 0.85 eV, though at none in a Mo or W dichalcogenide.", "definitions": "A defect counts as named while its guests stay near their sites and no other atom leaves its own by most of a bond. Other defects of the same atoms, such as swaps, weren't searched in full. Charge transition levels are thermodynamic, between the lowest shapes and spins found at each charge, and include the weakly screened energy of charging a sheet in vacuum. Of the band gaps, only the screened hybrid's and G₀W₀'s have that energy too, so a level just beyond another method's edge (a negative depth) can be inside a free sheet's gap. The screened hybrid's depths can be a few tenths of an eV too large, as its gap is mostly wider than G₀W₀'s and lacks spin–orbit coupling. A substrate or a dielectric would narrow the gap, and make donors and acceptors shallower. A carrier spreads over the cell if its mean weight on the outer half of the atoms is over 60% of that on all. A charge that is only such a carrier isn't counted, and a method that doesn't hold a charge has no value for its levels. A defect that is positive at mid-gap acts as a donor, and one that is negative as an acceptor, while a neutral one may still be a deep trap. There two charges are given where a level lies within 0.1 eV, and a neutral defect's spread carrier counts as given up. The screening length is 2π times the in-plane polarisability. One-electron levels are Kohn–Sham eigenvalues above that method's valence band, aligned by the far atoms with no charge correction. They're among the ten bands on either side of the last filled one, less those that spread over the cell. Without spin or spin–orbit coupling each holds two electrons. HSE06's solid reservoirs have r²SCAN+rVV10's cells, which are scaled to its own minimum unless they hold layers, chains or molecules. In a limit that is rich in one of the host's elements, the monolayer sets the other's, and no further compound is considered. A method in which the monolayer is unstable against its elements has no such limits. Heights count from the bent sheet, and nearest atoms are in Å from the defect's middle, with z along the normal. Moments are Hirshfeld's. A small v is a vacancy.", "notes": ["At the charge +2, r²SCAN+rVV10 didn't hold a further hole at the defect.", "At the charge -2, r²SCAN+rVV10 didn't hold a further electron at the defect.", "In the screened hybrid the charge -1 is stable over less than 0.15 eV, which is within the method's error."], "host_values": {"vacuum": "Energies count from the mean of the two faces' vacuum levels. In HSE06 that of the S face, at positive z, lies 0.74 eV above the Se face's.", "lattice_constants_Å": {"HSE06": [3.222], "r²SCAN+rVV10": [3.234], "rev-vdW-DF2": [3.238]}, "bonds_in_HSE06_Å": {"W–S": [2.41], "W–Se": [2.52]}, "band_gap_eV": {"HSE06": 2.24, "screened hybrid": 2.76, "r²SCAN+rVV10": 1.85, "rev-vdW-DF2": 1.74, "r²SCAN+rVV10 with spin–orbit coupling": 1.58, "G₀W₀ from r²SCAN, on HSE06's structure": 2.54}, "valence_band_from_the_vacuum_eV": {"HSE06": -5.82, "screened hybrid": -6.12, "r²SCAN+rVV10": -5.67, "rev-vdW-DF2": -5.64, "r²SCAN+rVV10 with spin–orbit coupling": -5.43}, "static_screening_length_in_r²SCAN+rVV10_Å": 41.2, "formation_energy_eV_per_formula_unit": {"HSE06": -2.31, "r²SCAN+rVV10": -2.05, "rev-vdW-DF2": -1.95}}, "formation_energy_when_neutral_eV": {"caution": "Some of these results are doubtful; see the notes after them.", "from solid In (I4/mmm)": {"HSE06": 1.47, "r²SCAN+rVV10": 1.38, "rev-vdW-DF2": 1.19}, "notes_on_the_results": {"caution": ["A carrier spreads over the cell, so this value depends on the cell's size. In r²SCAN+rVV10 it moves by +0.21 eV from Γ to the zone's boundary."]}}, "energy_released_as_the_free_neutral_atom_joins_the_sheet_eV": {"HSE06": 0.84, "r²SCAN+rVV10": 1.26, "rev-vdW-DF2": 1.24}, "charge_with_the_Fermi_level_at_mid_gap": {"HSE06": "+1", "screened hybrid": "+1", "r²SCAN+rVV10": "+1", "rev-vdW-DF2": "+1"}, "charges_stable_within_the_gap": {"HSE06": [1, 0], "screened hybrid": [1, 0, -1]}, "charge_transition_levels": [{"transition": "(+1/0)", "caution": "Some of these results are doubtful; see the notes after them.", "from_the_vacuum_eV": {"HSE06": -4.06, "screened hybrid": -4.13, "r²SCAN+rVV10": -4.23, "rev-vdW-DF2": -4.33, "r²SCAN+rVV10 with spin–orbit coupling": -4.25}, "above_the_valence_band_eV": {"HSE06": 1.76, "screened hybrid": 1.99, "r²SCAN+rVV10": 1.44, "rev-vdW-DF2": 1.31, "r²SCAN+rVV10 with spin–orbit coupling": 1.17}, "below_the_conduction_band_eV": {"HSE06": 0.48, "screened hybrid": 0.78, "r²SCAN+rVV10": 0.41, "rev-vdW-DF2": 0.44, "r²SCAN+rVV10 with spin–orbit coupling": 0.4}, "notes_on_the_results": {"caution": ["A carrier spreads over the cell, so this is a shallow, band-like level whose depth is mostly set by the cell's size, above all in the screened hybrid. In r²SCAN+rVV10 it moves by +0.21 eV from Γ to the zone's boundary."]}}, {"transition": "(0/-1)", "caution": "Some of these results are doubtful; see the notes after them.", "from_the_vacuum_eV": {"HSE06": -3.28, "screened hybrid": -3.36, "r²SCAN+rVV10": -3.37, "rev-vdW-DF2": -3.58, "r²SCAN+rVV10 with spin–orbit coupling": -3.39}, "above_the_valence_band_eV": {"HSE06": 2.54, "screened hybrid": 2.76, "r²SCAN+rVV10": 2.3, "rev-vdW-DF2": 2.06, "r²SCAN+rVV10 with spin–orbit coupling": 2.04}, "below_the_conduction_band_eV": {"HSE06": -0.3, "screened hybrid": 0.01, "r²SCAN+rVV10": -0.44, "rev-vdW-DF2": -0.32, "r²SCAN+rVV10 with spin–orbit coupling": -0.46}, "notes_on_the_results": {"caution": ["A carrier spreads over the cell at one of the two charges, so this value depends on the cell's size. In r²SCAN+rVV10 it moves by -0.19 eV from Γ to the zone's boundary. At the charge -1 the carrier is lower when spread over the cell in HSE06 and r²SCAN+rVV10, where a higher state that holds it is counted."]}}], "agreement_of_the_methods": "HSE06, r²SCAN+rVV10 and rev-vdW-DF2 agree on the sign of the formation energy from the elements, and span 0.28 eV, or 19% of the largest. HSE06, screened hybrid, r²SCAN+rVV10 and rev-vdW-DF2 agree on its charge at mid-gap. From the vacuum, the 4 functionals' (+1/0) levels span 0.27 eV, or 12% of HSE06's gap. From the vacuum, the 4 functionals' (0/-1) levels span 0.30 eV, or 13% of HSE06's gap.", "states": [{"charge": 1, "method": "HSE06", "net_spin_μB": 0, "structure": "One In lies 2.36 Å beyond the sheet's outer plane of atoms, in line with a site of W along the normal, with 3 S at 3.02 Å and 1 W at 3.88 Å.", "Bader_charges_e": ["In +0.81"], "one_electron_levels_in_the_gap_eV": {"HSE06": [], "r²SCAN+rVV10 with spin–orbit coupling": []}, "charge_correction_eV": 0.98, "nearest_atoms": ["In 0.00 0.00 3.99", "S 0.00 1.88 1.62", "S 1.63 -0.94 1.63", "S -1.63 -0.94 1.63", "W 0.00 0.00 0.11"], "next_states_found": [{"higher_by_eV": {"HSE06": 0.11}, "net_spin_μB": 0, "structure": "One In lies 2.44 Å beyond the sheet's outer plane of atoms, in a hollow, with 3 S at 3.07 Å."}]}, {"charge": 0, "method": "HSE06", "net_spin_μB": 1, "structure": "One In lies 2.23 Å beyond the sheet's outer plane of atoms, in line with a site of W along the normal, with 3 S at 2.93 Å and 1 W at 3.75 Å.", "largest_moments_μB": ["W 0.20", "W 0.07", "W 0.07", "W 0.07", "W 0.06", "W 0.06", "W 0.06"], "Bader_charges_e": ["In +0.76"], "electrons_spread_over_the_cell": 1, "one_electron_levels_in_the_gap_eV": {"HSE06": [], "r²SCAN+rVV10 with spin–orbit coupling": []}, "nearest_atoms": ["In 0.00 0.00 3.86", "S 0.00 1.89 1.62", "S 1.64 -0.95 1.62", "S -1.64 -0.95 1.62", "W 0.00 0.00 0.11"]}, {"charge": -1, "method": "HSE06", "net_spin_μB": 0, "structure": "One In lies 2.23 Å beyond the sheet's outer plane of atoms, in line with a site of W along the normal, with 3 S at 2.87 (×2) and 2.93 Å and 1 W at 3.79 Å.", "Bader_charges_e": ["In +0.65"], "one_electron_levels_in_the_gap_eV": {"HSE06": ["0.20: filled, 66% on W, 17% on S, 17% on Se", "1.70: filled, 55% on W, 22% on Se, 18% on S, 5% on In"], "r²SCAN+rVV10 with spin–orbit coupling": ["1.33 (×2): filled"]}, "charge_correction_eV": 0.68, "nearest_atoms": ["In 0.00 0.00 3.84", "S -1.44 -0.97 1.56", "S 0.12 1.74 1.56", "S 1.81 -1.05 1.78", "W 0.38 -0.21 0.08"], "next_states_found": [{"higher_by_eV": {"HSE06": 0.07}, "net_spin_μB": 0, "structure": "One In lies 2.18 Å beyond the sheet's outer plane of atoms, bridging two atoms, with 2 S at 2.81 Å and 1 W at 3.71 Å. Of the host's atoms, these have drawn together: W–W from 3.22 to 2.85 Å."}]}], "run_times": ["r²SCAN+rVV10 single point in our DFT code (48 atoms): 16 s on 4 vCPUs (AMD EPYC).", "r²SCAN+rVV10 rough relaxations of the search, up to eight in turn, in our DFT code, 16 runs (49 atoms): 29 to 12,329 s each on 4 vCPUs (AMD EPYC 9755).", "relaxations with a learned potential, and not DFT (49 atoms): 6 s on one shared H100.", "r²SCAN+rVV10 single point in our DFT code, 5 runs (108 to 109 atoms): 33 to 390 s each on 16 vCPUs (AMD EPYC, AMD EPYC 9755).", "r²SCAN+rVV10 relaxation in our DFT code, 12 runs (109 atoms): 87 to 1,294 s each on 16 vCPUs (AMD EPYC 9755, Intel Xeon 6975P-C).", "HSE06 single point in our DFT code (108 atoms): 14 s on one H200.", "HSE06 relaxation in our DFT code, 7 runs (109 atoms): 14 to 24 s each on one H100.", "HSE06 search for a lower electronic state in our DFT code, 3 runs (109 atoms): 50 to 55 s each on one H100.", "r²SCAN+rVV10 search for a lower electronic state in our DFT code, 3 runs (109 atoms): 599 to 927 s each on 16 vCPUs (AMD EPYC 9755).", "screened hybrid single point in our DFT code (108 atoms): 34 s on one H200.", "screened hybrid single point with a search for a lower electronic state in our DFT code, 3 runs (109 atoms): 36 to 134 s each on one H100.", "rev-vdW-DF2 single point in our DFT code (108 atoms): 26 s on 16 vCPUs (AMD EPYC).", "rev-vdW-DF2 relaxation with a search for a lower electronic state in our DFT code, 3 runs (109 atoms): 96 to 419 s each on 16 vCPUs (AMD EPYC 9755).", "r²SCAN+rVV10 spin–orbit single point in our DFT code (108 atoms): 15 s on one H200.", "r²SCAN+rVV10 spin–orbit single point with a search for a lower electronic state in our DFT code, 3 runs (109 atoms): 19 to 46 s each on one H100."]}